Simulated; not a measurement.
{"formula": "CoSbSe", "space_group": "Pmn2_1", "property": "plasma frequency and Fermi velocity", "method": {"name": "r²SCAN", "program": "The DFT code and BoltzTraP2 26.3.1", "known_error": "In our tests on 28 metals, its plasma frequencies missed the measured ones by 13% in the median and were mostly too high, most of all in the magnets Fe and FeSn, at 1.7 and 2.6 times the measured."}, "notes": ["BoltzTraP2 interpolated the bands from 756 irreducible k-points. The sums over the Fermi surface are at 300 K, without spin–orbit coupling. The plasma frequency is Drude's, unscreened. All electrons are taken to have one mean free path λ, which isn't calculated. Correlations that make electrons heavier are left out."], "caution": "Some of these results are doubtful; see the notes after them.", "values": {"plasma_frequency_eV": 1.04, "rms_fermi_velocity_1e5_m_per_s": 2.6, "resistivity_times_mean_free_path_1e-16_ohm_m2": 123, "lowest_plasma_frequency_eV": 0.85, "highest_plasma_frequency_eV": 1.25, "resistivity_times_mean_free_path_along_best_axis_1e-16_ohm_m2": 96.8, "resistivity_times_mean_free_path_along_worst_axis_1e-16_ohm_m2": 161}, "structure": {"cell": {"a": 3.717, "b": 5.009, "c": 5.981}, "sites": [["Co", "2a", 0, 0.2342, 0], ["Sb", "2a", 0, 0.4699, 0.3668], ["Se", "2a", 0, 0.0393, 0.6338]], "relaxed_in": "r²SCAN", "starting_structure": "a calculated one from the Open Quantum Materials Database"}, "ground_state": {"method": "r²SCAN", "program": "dft", "energy_above_hull_meV_per_atom": 0, "magnetic_order": "none"}, "notes_on_the_results": {"notes": ["The plasma frequency is 1.25 eV along a, 0.99 along c and 0.85 along b, with a root mean square of 1.04. On their own k-mesh, these sums have 0.11 states per eV and atom at the Fermi level.", "The resistivity times λ is 96.8 × 10⁻¹⁶ Ω m² along a, 128 along c and 161 along b, with a harmonic mean of 123.", "In this method it has few carriers, whose number rests on a slight overlap of the bands, so these figures are only rough."]}, "run_times": {"this_property": ["r²SCAN single point with band energies (6 atoms, 400 k-points, bands at 128 k-points): 22 s on 4 vCPUs (AMD EPYC).", "r²SCAN single point with band energies, 4 runs (6 atoms, 400 k-points): from 9 s (bands at 315 k-points) to 15 s (bands at 320 k-points) on 16 vCPUs (AMD EPYC), summing to 53 s.", "BoltzTraP2, band interpolation and Boltzmann transport, 3 runs (6 atoms): from 3 s (3 bands, 128 irreducible k-points) to 4 s (4 bands, 756 irreducible k-points) on 4 vCPUs (AMD EPYC), summing to 10 s.", "Together these used 16 vCPU-minutes."]}}